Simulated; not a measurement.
{"formula": "La3BO3N2", "space_group": "Pnma", "property": "surface energy and band edges", "of": {"face": "(0 0 1)", "termination": "La, with O at 0.71 Å beneath it as cut"}, "method": {"name": "r²SCAN on a slab, with HSE06 for the band edges that are marked so", "program": "dft", "known_error": "In our tests on ten faces, ionisation energies were on average 0.4 eV off in HSE06 and 0.8 in r²SCAN, and up to 1.1 and 1.7 too low (MgO), and seven faces' affinities 0.3 and 0.4 eV off on average, and up to 0.9 and 1.2; the surface energy is untested."}, "notes": ["The band edges are the crystal's own, and leave out the face's states in the gap.", "The cut isn't flat, but goes round some atoms.", "The cut breaks 12.7 La–O (2.41 to 2.55 Å) and 8.5 La–N (2.52 to 2.62 Å) bonds per nm², for the two new faces together.", "The slab is bare and stoichiometric. A learned potential (PET-OMat) chose its cut and starting positions, from which r²SCAN relaxed it, with its middle held. A reconstruction may have been missed.", "The remaining notes are on the crystal's structure and ground state.", "The gap in r²SCAN is typically 20 to 30% too narrow, by our tests."], "caution": "Some of these results are doubtful; see the notes after them.", "values": {"surface_energy_J_per_m2": 1.34, "ionisation_energy_eV": 2.91, "electron_affinity_eV": 1.41, "ionisation_energy_hse06_eV": 3.35, "electron_affinity_hse06_eV": 1.2, "gap_at_face_eV": 1.3, "empty_surface_states_below_conduction_bottom_eV": 0.2, "tensile_surface_stress_averaged_over_directions_N_per_m": 1.1, "outer_atoms_move_out_from_slab_middle_A": {"La": -0.34}}, "structure": {"cell": {"a": 12.721, "b": 3.706, "c": 11.029}, "sites": [["La", "4c", 0.1146, 0.25, 0.1101], ["La", "4c", 0.1275, 0.25, 0.7253], ["La", "4c", 0.3844, 0.25, 0.9172], ["B", "4c", 0.2902, 0.25, 0.4181], ["O", "4c", 0.4032, 0.25, 0.4211], ["O", "4c", 0.4464, 0.25, 0.7102], ["O", "4c", 0.4668, 0.25, 0.1102], ["N", "4c", 0.2329, 0.25, 0.5319], ["N", "4c", 0.2384, 0.25, 0.3002]], "relaxed_in": "r²SCAN", "starting_structure": "a calculated one from the Materials Project", "slab": {"atoms": 72, "thickness_A": 22.1, "surface_cell": {"a": 3.71, "b": 12.72, "gamma": 90.0}}}, "ground_state": {"method": "r²SCAN", "program": "dft", "energy_above_hull_meV_per_atom": 7, "magnetic_order": "none"}, "notes_on_the_results": {"notes": ["The surface stress isn't converged with thickness: a thinner slab gives 0.7 N/m."]}, "run_times": {"this_property": ["The learned potential PET-OMat, first guess at the structure, which DFT may not use (36 atoms): 10 s on 4 vCPUs (AMD EPYC).", "The learned potential PET-OMat, screening and relaxations of candidate slabs, 4 runs: from 3.0 min (at most 128 atoms, 1 face) to 11 min (at most 128 atoms, 10 faces) on 16 vCPUs (AMD EPYC), summing to 25 min.", "r²SCAN relaxation in a fixed cell, 5 runs (cell with vacuum): from 17 s (36 atoms, 10 k-points, 6 steps) to 87 s (72 atoms, 10 k-points, 9 steps) on 16 vCPUs (AMD EPYC), summing to 3.7 min.", "r²SCAN single point, 5 runs (cell with vacuum): from 18 s (36 atoms, 12 k-points) to 69 s (108 atoms, 12 k-points) on 16 vCPUs (AMD EPYC), summing to 3.0 min.", "r²SCAN single point, 3 runs (36 atoms, cell with vacuum): from 26 s (4 k-points) to 64 s (12 k-points) on 4 vCPUs (AMD EPYC), summing to 2.0 min.", "r²SCAN single point, 3 runs (36 atoms): from 30 s (24 k-points) to 36 s (36 k-points) on 4 vCPUs (Intel Xeon 6975P-C), summing to 1.7 min.", "r²SCAN single point (72 atoms, 12 k-points, cell with vacuum): 29 s on 16 vCPUs (AMD EPYC).", "r²SCAN single point with band energies, 3 runs (12 k-points, bands at 21 k-points, cell with vacuum): from 49 s (72 atoms) to 2.3 min (108 atoms) on 16 vCPUs (AMD EPYC), summing to 4.7 min.", "r²SCAN single point with band energies, 2 runs (36 atoms, bands at 1 k-point): 24 s (12 k-points) and 38 s (32 k-points) on 4 vCPUs (AMD EPYC).", "HSE06 single point (36 atoms, 32 k-points): 25 s on 32 vCPUs (AMD EPYC).", "HSE06 single point, 3 runs (cell with vacuum): from 42 s (36 atoms, 4 k-points) to 2.2 min (72 atoms, 4 k-points) on 16 vCPUs (AMD EPYC), summing to 4.1 min.", "r²SCAN relaxation in a fixed cell (72 atoms, 5 k-points, cell with vacuum, 5 steps): 2.5 min on 4 vCPUs (AMD EPYC 7R13).", "Together these used 12 vCPU-hours.", "These runs were for 3 cuts of its faces together."]}}